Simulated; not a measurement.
{"formula": "C10H2Ag4O8", "space_group": "P2_1/c", "property": "refractive index and optical absorption", "method": {"name": "r²SCAN+rVV10 by independent particles, moved to HSE06's gap, without excitons, local fields, phonons or spin–orbit coupling", "program": "dft", "known_error": "In our tests on 54 crystals with direct gaps over 1.2 eV, it missed the refractive index measured below the gap by 3% on average, while Abbe numbers were about a quarter too high, and absorption near the edge was often only half the measured."}, "notes": ["Local fields, which are strong in a molecule or a molecular ion, would lower the index most along its bonds, and can halve the birefringence, though they hardly changed a carbonate's.", "The onsets share the error of HSE06's gap. In our tests on 80 compounds of Cu or Ag, HSE06 missed the measured gap by 0.35 eV on average, and was usually too narrow.", "Coordinates of k are in the reciprocal axes of the conventional cell.", "The remaining notes are on the crystal's structure and ground state.", "r²SCAN+rVV10 puts Cu's and Ag's filled d levels too high, so such a compound's gap is typically 0.8 to 1.5 eV too narrow, and can close."], "caution": "The crystal's structure or ground state is in some doubt; see the notes after the results.", "values": {"refractive_index_at_long_wavelengths": 1.98, "electronic_permittivity": 3.92, "refractive_index_at_589_nm": 2.05, "refractive_index_at_589_nm_by_polarisation": {"along b": 1.92, "at 42° from c": 2.03, "at 40° from a": 2.2}, "birefringence_at_long_wavelengths": 0.241, "birefringence_at_589_nm": 0.288, "abbe_number": 17, "onset_of_direct_absorption_at_1_per_μm_eV": 3.49, "onset_above_band_gap_eV": 0.12, "onset_of_direct_absorption_at_10_per_μm_eV": 3.59, "direct_absorption_at_589_nm_per_μm": 0, "efficiency_of_an_ideal_solar_cell_0.5_μm_thick_by_direct_absorption_percent": 1.3}, "structure": {"cell": {"a": 8.353, "b": 6.134, "c": 10.649, "beta": 87.43}, "sites": [["Ag", "4e", 0.0797, 0.0484, 0.2115], ["Ag", "4e", 0.1472, 0.6669, 0.0651], ["H", "4e", 0.379, 0.1948, 0.6247], ["C", "4e", 0.193, 0.1689, 0.9377], ["C", "4e", 0.3248, 0.6994, 0.3007], ["C", "4e", 0.3504, 0.0798, 0.9721], ["C", "4e", 0.4196, 0.5905, 0.3998], ["C", "4e", 0.4308, 0.1692, 0.0719], ["O", "4e", 0.1011, 0.2407, 0.5215], ["O", "4e", 0.1571, 0.1479, 0.8247], ["O", "4e", 0.2158, 0.6724, 0.8432], ["O", "4e", 0.357, 0.66, 0.1872]], "relaxed_in": "r²SCAN+rVV10", "starting_structure": "a measured one from the Crystallography Open Database"}, "ground_state": {"method": "r²SCAN+rVV10", "program": "dft", "energy_above_hull_meV_per_atom": 231, "magnetic_order": "none"}, "notes_on_the_results": {"notes": ["Every transition is moved up by 1.10 eV, which makes the least direct gap 3.46 eV, as in HSE06. The band gap in HSE06 is 3.37 eV, and without phonons nothing is absorbed between the two.", "The transition across r²SCAN+rVV10's least direct gap, at the zone-boundary point k = (0.5, 0, 0), is weak: its Kane energy 2|p|²/m is 0.13 eV, as a mean over polarisations. The first transition at that point whose mean Kane energy is 1 eV or more lies 0.49 eV higher.", "Some polarisation reaches 1 per μm at 3.46 eV, and at 3.56 eV all of them do, a spread of 0.10 eV. The first polarisation lies nearly perpendicular to the ab plane and the last at 11° from a, 87° apart.", "Up to 10 eV, the mean ε₂, smoothed by 0.1 eV, has peaks of 2.4 at 4.0 eV, 3.1 at 5.0 eV, 3.3 at 6.3 eV and 3.8 at 7.5 eV.", "The remaining notes are on the crystal's structure and ground state.", "Its volume ends 5% smaller than in the measured structure from which it began."]}, "run_times": {"this_property": ["HSE06 single point with band energies (48 atoms, 18 k-points, bands at 8 k-points): 60 s on 16 vCPUs (AMD EPYC).", "r²SCAN+rVV10 single point with independent-particle optics (48 atoms, 36 k-points, 18-point k-mesh for the optics, 292 bands, k·p interpolation between the k-points): 50 s on 16 vCPUs (AMD EPYC).", "r²SCAN+rVV10 single point with independent-particle optics (48 atoms, 36 k-points, 1 k-point for the optics, 65 empty bands): 29 s on 16 vCPUs (AMD EPYC).", "Together these used 37 vCPU-minutes."]}}